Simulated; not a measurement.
{"title": "A matched pair for the selective deposition of HfO₂: Hf(NMe₂)₄, with no inhibitor, on W(110) and on HfO₂", "precursor": "Hf(NMe₂)₄ [tetrakis(dimethylamido)hafnium]", "series": ["Selective deposition: Hf(NMe₂)₄ [tetrakis(dimethylamido)hafnium], with no inhibitor, on two surfaces. The first is each member in turn, and the second is amorphous HfO₂ with 6.7 OH per nm²", "Selective deposition: each precursor, with no inhibitor, on two surfaces. The first is bare W(110), and the second is amorphous HfO₂ with 6.7 OH per nm²", "Selective deposition: Hf(NMe₂)₄ [tetrakis(dimethylamido)hafnium], with no inhibitor, on two surfaces. The first is bare W(110), and the second is each member in turn"], "method": "Plane-wave PAW DFT, on periodic slabs. Learned potentials quenched any glass and proposed the poses and paths, and r²SCAN+rVV10 refined the lowest, so it gives the structures, bond lengths and charges. The other functionals' energies are single points on those structures, with hybrids only where the slab has a gap. A lower pose or path may exist, and only a few sorts of first reaction were searched.", "known_errors": "Such calculations failed our test of whether they predict a measured selectivity. A kinetic rule, which we fixed beforehand, turned their energies into a call of growth on one surface, on the other, or with no selectivity. It was right for 22 of 50 published cases (44%), where always saying “no selectivity” is right for 25. Of the 25 selective cases it got 6 and had 3 backwards, and it called 9 of the other 25 selective. Where all the functionals agreed it was right for 19 of 38. On 24 further cases it got 11, as does that same guess. This tests the slabs, the energies and that rule together, and says nothing of any one energy's accuracy. The simpler comparisons of rates that are given here weren't tested themselves, and neither they nor the methods' agreement should be read as a forecast of whether or where a film grows. Each surface is one small, ideal patch, which is taken to stay as it is. A rate is that of the most reactive site that was found, however scarce, so a face with few such sites can seem as reactive as one with many. Steps, grain boundaries, dirt, later reactions, the precursor's decomposition in the gas and the growth of nuclei are left out, so a ratio of first steps' rates isn't a film's selectivity. This method's transition states missed our check against measurements: r²SCAN+rVV10 put 18 of 19, mostly of small molecules on silicon and metals, lower against the gas than experiments do, and was off by 0.38 eV on average (76% of their mean size, or 3.7 decades in a rate at 250 °C), and rev-vdW-DF2 by 0.30 eV (59%). A second check judged r²SCAN+rVV10's mean errors by pass marks that we fixed beforehand. Its measurements are mostly of small molecules, and its desorptions mostly of weakly bound ones, near 200 K. The 55 free-energy barriers to desorption from metals were 22% off, mostly too high, which passes, but is no better than guessing one value for all (rev-vdW-DF2 was 30% off, mostly too low, and misses). Without Au and Ag r²SCAN+rVV10's error is 32%, which would miss. The 31 on bare oxides and graphite were 18% off, which passes (rev-vdW-DF2 was 29% off, and misses). The 20 prefactors of desorption were 1.5 decades off, mostly too high, which only just passes, but is no better than guessing one value for all. The 16 free-energy barriers to a first reaction on metals were 26% off, mostly too low, which misses (rev-vdW-DF2 was 26% off, mostly too low, and misses). The 14 free-energy barriers to a layer's decomposition on metals were 51% off, mostly too high, which misses, and is no better than guessing one value for all (rev-vdW-DF2 was 50% off, and misses). The worst was four times too high, in a perfect layer that left its fragments no free site, and 3 more layers gave no value. The 10 chances that a precursor reacts at a collision were 4.2 decades off, too high in 8, which misses, and is no better than guessing one value for all (rev-vdW-DF2 was 4.0 decades off, too high in 8, and misses). About half of those references are our estimates from the dose that saturates a face, whereas the calculation is for its best site. The 12 chances that H₂ or CH₄ reacts at a collision with a metal were 1.6 decades off, too high in 12, which passes (rev-vdW-DF2 was 1.0 decades off, too high in 10, and passes). The 43 full layers' densities were 27% off, which misses. On metals the outcome was right for 42 of 43 molecules that react on heating, and 18 of 27 that leave whole, which misses. Another 5 of its slowest cases hadn't ended. No rate was checked for a precursor of Mo, Ru or Hf, on a native oxide, or for any precursor on a layer.", "definitions": "Energies are electronic ones, in eV, with no zero-point term. A binding energy, a top and a reaction energy count from the surface and the molecule apart, and are negative where they lie lower. A reaction's top is its highest saddle, or what stands in for one, and its products may lie higher still. Its barrier is that top above the whole molecule's bound state, as it's given. No barrier was searched between that state and the gas or a path's start, so the desorption barrier is taken as the binding's size. A reaction's values are those of the site where its path was followed, and its product may lie lower at another. A table of the fastest reaction's rates takes each method's own fastest at each temperature. A star marks what is bound to the surface, and ·H a molecule or ligand that has taken up a hydrogen.", "rates": {"about": "Rates are by transition-state theory, from each named method's energies on r²SCAN+rVV10's structures, with a value for each temperature. The spread is the range of the methods' logarithms. rev-vdW-DF2 and optB88-vdW are close kin, so their agreement shows little. Gases are ideal, with their translation, rigid rotation, symmetry number and spin. Calculated vibrations are r²SCAN+rVV10's harmonic ones, of the whole molecule and of the surface's light atoms that it engages. A small imaginary one counts as real, and any under 50 cm⁻¹ is raised to that. Estimated vibrations come from a rule of ours, which turns a gas's rigid motions into soft vibrations and is fitted to calculated ones, so their prefactors are only typical ones. On 919 calculated states, most of them outside that fit, it misses the free energy's thermal part by 12% on average (about 13-fold in a rate at 280 °C), and by far more with bulky ligands, so it's shifted to match a like calculated state where there is one. Every site is taken to cover 0.2 nm², to match the calculated one, to ignore its neighbours and to trap each molecule that strikes it while it's empty. Desorption follows from that by detailed balance. “At once” marks a constant over kT/h, about 10¹³ s⁻¹, where this theory fails and no spread is given. A reaction's rate is how fast an unreacted site is converted for good, if that were its only reaction. A product can fall back until its by-product leaves, or until a further step uses it up, which is assumed to take a second. Only the time that a site spends unreacted is counted, so a rate can exceed that step's. An H atom that splits off an arriving molecule on a metal is assumed not to return. The rate includes the wait for a molecule, so it can't exceed the collisions, and methods that all reach that limit may still differ on the barrier. Tunnelling, other conformers and a weakly bound molecule's free gliding are left out, so the spread isn't the whole error. These are single steps on an ideal face, and not rates of growth.", "celsius": [150, 250, 350], "pressures_Pa": {"precursor": 10}}, "surfaces": {"W(110)": {"is": "bare W(110)", "work_function_eV": {"r²SCAN+rVV10": 4.99}}, "HfO₂": {"is": "amorphous HfO₂ with 6.7 OH per nm²", "note": "This is one patch of 1.2 nm² of one glass, whose sites differ from each other and from other patches'.", "slab's_band_edges_from_the_vacuum_eV": {"r²SCAN+rVV10": {"highest_filled": -5.69, "lowest_empty": -1.4}, "HSE06-D3(BJ)": {"highest_filled": -6.39, "lowest_empty": -1.07}}}}, "precursor_on_the_clean_surfaces": {"W(110)": {"cell": "1.13 nm², 64 atoms before the gas, 3×3 k-points and 510 eV", "whole_molecule": {"held_by": "3 bonds between its Hf and the face's W and 3 bonds between its N and the face's W", "shortest_distances_Å": {"its Hf to the face's W": 2.97, "its N to the face's W": 2.3}, "its_most_stretched_bond": "Hf–N, by 7%", "bader_charge_of_the_bound_molecule_e": -0.37, "binding_energy_eV": {"r²SCAN+rVV10": -4.02, "rev-vdW-DF2": -3.41, "optB88-vdW": -3.36, "spread": "0.66 eV (16%)"}, "vibrations": "calculated", "desorption": {"log10_rate_constant_per_second": {"r²SCAN+rVV10": [-23.7, -14.6, -8.5], "rev-vdW-DF2": [-16.6, -8.8, -3.6], "optB88-vdW": [-15.9, -8.3, -3.2], "spread": [7.8, 6.3, 5.3]}}}, "fastest_reaction_by_r²SCAN+rVV10_at_250_C": {"equation": "Hf(NMe₂)₄ → C₈H₂₃HfN₄* + H*, by C–H scission", "sort": "scission of one of its C–H bonds", "lengths_at_its_top_Å": {"C–H, parting": 1.48}, "bader_charge_of_the_gas's_atoms_at_its_end_e": -1.24, "barrier_eV": {"r²SCAN+rVV10": 0.4, "rev-vdW-DF2": 0.37, "optB88-vdW": 0.44, "spread": "0.07 eV (18%)"}, "reaction_energy_eV": {"r²SCAN+rVV10": -4.89, "rev-vdW-DF2": -4.13, "optB88-vdW": -3.96, "spread": "0.93 eV (19%)"}, "vibrations": "calculated"}, "log10_rate_of_the_fastest_reaction_per_site_per_second": {"r²SCAN+rVV10": [4.1, 4.1, 4.0], "rev-vdW-DF2": [4.1, 4.1, 4.0], "optB88-vdW": [4.1, 4.1, 4.0], "spread": [0.0, 0.0, 0.0]}, "other_reactions": [{"equation": "Hf(NMe₂)₄ → Hf(NMe₂)₃* + NMe₂*", "doubts": ["Some of these results are doubtful; see the notes after them."], "r²SCAN+rVV10": {"reaction_energy_eV": -4.24}, "notes_on_the_results": {"doubts": ["At 250 °C its product mostly falls back.", "One of its bonds parts where no saddle was located, so its saddle is that of another stage."]}}]}, "HfO₂": {"cell": "1.19 nm², 105 atoms before the gas, 1×1 k-points and 540 eV", "doubts": ["Some of these results are doubtful; see the notes after them."], "whole_molecule": {"held_by": "1 bond between its Hf and the face's O, 1 bond between its N and the face's Hf and 1 hydrogen bond between its N and the face's H", "shortest_distances_Å": {"its Hf to the face's O": 2.13, "its N to the face's Hf": 2.33, "its N to the face's H": 1.88}, "its_most_stretched_bond": "Hf–N, by 11%", "bader_charge_of_the_bound_molecule_e": 0.07, "binding_energy_eV": {"r²SCAN+rVV10": -2.19, "rev-vdW-DF2": -1.83, "optB88-vdW": -2.14, "HSE06-D3(BJ)": -2.18, "ωB97M-V": -2.24, "spread": "0.41 eV (19%)"}, "vibrations": "calculated", "desorption": {"log10_rate_constant_per_second": {"r²SCAN+rVV10": [-2.5, 2.2, 5.5], "rev-vdW-DF2": [1.7, 5.7, 8.3], "optB88-vdW": [-1.9, 2.7, 5.9], "HSE06-D3(BJ)": [-2.4, 2.3, 5.5], "ωB97M-V": [-3.2, 1.7, 5.0], "spread": [4.9, 4.0, 3.3]}}}, "fastest_reaction_by_r²SCAN+rVV10_at_250_C": {"equation": "O–H* + Hf(NMe₂)₄ → O–Hf(NMe₂)₃* + HNMe₂", "doubts": ["Some of these results are doubtful; see the notes after them."], "sort": "exchange of its NMe₂ with the face's O–H", "lengths_at_its_top_Å": {"O–H, parting": 1.1, "H–N, forming": 1.5, "Hf–O, forming": 2.56}, "barrier_eV": {"r²SCAN+rVV10": 0.13, "rev-vdW-DF2": 0.16, "optB88-vdW": 0.12, "HSE06-D3(BJ)": 0.13, "ωB97M-V": 0.11, "spread": "0.05 eV (38%)"}, "desorption_barrier_of_the_by_product_eV": {"r²SCAN+rVV10": 1.08, "rev-vdW-DF2": 0.94, "optB88-vdW": 1.08, "HSE06-D3(BJ)": 0.92, "ωB97M-V": 1.17, "spread": "0.25 eV (23%)"}, "vibrations": "calculated and estimated", "notes_on_the_results": {"doubts": ["Another proposed path, which might be lower, came to nothing in DFT."]}}, "log10_rate_of_the_fastest_reaction_per_site_per_second": {"r²SCAN+rVV10": [4.1, 4.1, 4.0], "rev-vdW-DF2": [4.1, 4.1, 3.9], "optB88-vdW": [4.1, 4.1, 4.0], "HSE06-D3(BJ)": [4.1, 4.1, 4.0], "ωB97M-V": [4.1, 4.1, 4.0], "spread": [0.0, 0.0, 0.1]}, "other_reactions": [{"equation": "Hf(NMe₂)₄ → HfC₈H₂₄N₄(H)*, with what it took from the face in brackets", "no_result": "DFT followed it, but its top, its product or its rate was unsound, so its values are left out. As calculated it wasn't clearly faster than those that are given, though it might be."}, {"equation": "Hf(NMe₂)₄ → Hf(NMe₂)₃* + NMe₂*", "no_result": "DFT followed it, but its top, its product or its rate was unsound, so its values are left out. As calculated it wasn't clearly faster than those that are given, though it might be."}], "notes_on_the_results": {"doubts": ["The face has rearranged under the bound molecule, in that 1 of its Hf–O bonds parted. The binding includes that, and no barrier to it was searched for."]}}}, "comparison": {"about": "These are calculated steps on ideal slabs, and no forecast of whether or where a film grows, even where the methods agree. A rule that we built on such steps called 22 of 50 published cases of selective deposition rightly (44%), where always saying “no selectivity” gets 25. What follows comes from the same states as the rates above. The precursor's uptake is how often an empty site gains it for at least a second. Where the bound molecule stays that long, every collision is assumed to count, less any that a calculated saddle before that state turns back. Otherwise it's the collisions times the chance of its likeliest reaction that leaves its central atom there. It has a range where a product can fall back or carry that atom off, or where the whole molecule, if it ignored its neighbours, would fill most sites but leaves within a second, as the further step that uses that state up takes a second or no time. Where r²SCAN+rVV10 has a by-product leave within that second, its calculated exit is the further step, and gives no range.", "log10_of_the_precursor's_uptake_on_W(110)_over_that_on_HfO₂": {"r²SCAN+rVV10": [0.0, 0.0, 0.0], "rev-vdW-DF2": [0.0, 0.0, 0.2], "optB88-vdW": [0.0, 0.0, 0.0], "spread": [0.0, 0.0, 0.2]}, "at_250_C": "By r²SCAN+rVV10, on W(110) the precursor binds by 4.0 eV and stays, and is assumed to be taken up at every collision, which is an upper limit, as any barrier on its way in is left out. On HfO₂ the precursor is taken up by reacting (O–H* + Hf(NMe₂)₄ → O–Hf(NMe₂)₃* + HNMe₂), at about 10^4 s⁻¹. Its calculated uptake is within tenfold on the two by all 3 methods. It's over 1 s⁻¹ on both by all 3 methods."}, "run_times": {"about": "Measured hours of all the calculations that this pair draws on, most of which other records share. A card is a GPU.", "programs": ["dft", "dft", "PET-MAD-S 1.6.0", "simple-dftd3 1.7"], "r²SCAN+rVV10": {"core_hours": 397.23}, "rev-vdW-DF2": {"core_hours": 17.98}, "optB88-vdW": {"core_hours": 15.58}, "HSE06-D3(BJ)": {"core_hours": 3.02, "card_hours": 0.06}, "ωB97M-V": {"core_hours": 8.68, "card_hours": 0.14}, "searches, and other runs": {"core_hours": 105.27, "card_hours": 0.1}}}